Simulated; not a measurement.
{"formula": "Pd9AlSn2", "space_group": "P4/mmm", "property": "orbital make-up of the electronic states", "method": {"name": "r²SCAN, with Löwdin's projections of the states", "program": "our DFT code", "known_error": "In our tests on 61 crystals, our DFT code and VASP agreed within 0.05 eV on a centre and 1 point on a share nine times in ten, but another choice of orbitals often changes a share by 10 to 60% of itself, and typically moves a centre by 0.1 eV, or by 0.3 for an early metal's d and 0.7 for a metal's p."}, "notes": ["Our DFT code projects the states on free atoms' orbitals, made orthogonal by Löwdin's method, and our own script averages over energy, so counts and shares are approximate.", "A shell's centre is the mean energy of the middle 80% of its filled states, over all its element's atoms, and its marks are the means around their 10% and 90% points. Its count includes its share of the bonds, so a formally empty shell has one too.", "Energies are from the Fermi level, and states are counted down to −12 eV, or −17 for Al 3p, Sn 5s and Sn 5p. A shell may have gaps between its marks, so its centre is a mean and needn't be a level. Weight in a distant band can pull a mark far out, and the centre too.", "Densities of states are of both spins, and are converged to about 5%, except beside narrow peaks and in dips. Those at the Fermi level are averaged over about 0.1 eV, so beside a steep edge they take in its tail.", "The rest of the states lies in shells that aren't named, such as most elements' outer s, or in no orbital, as between the atoms. Most metals' empty p shells aren't projected on, so their neighbours' counts and shares take in part of that weight.", "These states are calculated without spin–orbit coupling, which would split Sn 5p."], "values": {"filled_shells": {"Pd 4d": {"electrons_per_atom": 9.3, "centre_eV": -2.7, "lower_mark_eV": -4.6, "upper_mark_eV": -0.9}, "Al 3p": {"electrons_per_atom": 1.9, "centre_eV": -3.84, "lower_mark_eV": -5.7, "upper_mark_eV": -1.4}, "Sn 5s": {"electrons_per_atom": 1.4, "centre_eV": -7.48, "lower_mark_eV": -9.5, "upper_mark_eV": -0.8}, "Sn 5p": {"electrons_per_atom": 2.4, "centre_eV": -4.2, "lower_mark_eV": -5.8, "upper_mark_eV": -1.4}}, "states_at_the_fermi_level_per_eV_per_atom": 0.61, "mean_states_per_eV_per_atom_in_ranges_from_the_fermi_level": {"−1.5 to 0 eV": 1.2, "−0.3 to 0 eV": 0.85, "0 to 0.3 eV": 0.3, "0 to 1.5 eV": 0.29}, "shares_at_the_fermi_level_percent": {"Pd 4d": 75, "Sn 5p": 6, "Sn 5s": 3, "Al 3p": 2, "the rest": 13}, "states_at_the_fermi_level_per_eV_per_atom_of_its_element": {"Pd 4d": 0.61, "Al 3p": 0.16, "Sn 5s": 0.12, "Sn 5p": 0.23}}, "structure": {"cell": {"a": 3.967, "c": 11.836}, "sites": [["Pd", "1a", 0, 0, 0], ["Pd", "2e", 0, 0.5, 0.5], ["Pd", "2g", 0, 0, 0.3299], ["Pd", "4i", 0, 0.5, 0.158], ["Al", "1c", 0.5, 0.5, 0], ["Sn", "2h", 0.5, 0.5, 0.3282]], "relaxed_in": "r²SCAN", "starting_structure": "a calculated one from the Alexandria database"}, "ground_state": {"method": "r²SCAN", "program": "our DFT code", "energy_above_hull_meV_per_atom": 23, "magnetic_order": "none"}, "notes_on_the_results": {"notes": ["Within 1.5 eV of the Fermi level the density of states, per eV and atom and averaged over about 0.1 eV, is highest (1.86) at −1.20 eV. Within 1.5 eV of the Fermi level it is lowest (0.074) at +0.50 eV."]}, "run_times": {"this_property": ["Our DFT code, r²SCAN single point with density of states (12 atoms, 243 k-points, 1,734-point k-mesh for the density of states): 21 s on 16 vCPUs (AMD EPYC)."]}}